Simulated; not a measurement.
{"formula": "FeCo7", "space_group": "Fm-3m", "property": "vacancy", "of": {"defect": "Co vacancy", "site": ["Co", "24d", 0, 0.25, 0.25], "charge": 0}, "method": {"name": "r²SCAN supercell, relaxed in a fixed cell", "program": "dft", "known_error": "In 25 pure metals the vacancy's energy was 0.3 eV from the measured one on average and up to 1.1 eV off; no alloy or metallic compound was checked, and of magnetic compounds only two oxides, whose O vacancies were 0.3 and 0.9 eV too high."}, "notes": ["It is in a ferromagnetic supercell of 64 atoms that repeats every 10.0 Å.", "An element's sites are numbered in the order in which the structure lists them.", "The remaining notes are on the crystal's structure and ground state.", "r²SCAN puts the magnetic metals Cr, Fe and Co too low in energy beside many of their compounds, so one that has been made can seem unstable, most of all where that element is among its competing phases.", "r²SCAN can give a metal moments that are too large, or that the real one lacks, and can choose the wrong order."], "caution": "Some of these results are doubtful; see the notes after them.", "structure": {"cell": {"a": 7.051}, "sites": [["Fe", "4a", 0, 0, 0], ["Co", "4b", 0.5, 0.5, 0.5], ["Co", "24d", 0, 0.25, 0.25]], "relaxed_in": "r²SCAN", "starting_structure": "a calculated one from the Alexandria database"}, "values": {"formation_energy_with_its_atom_put_in_its_element_eV": 1.83, "the_same_with_no_atom_moved_eV": 1.88, "element_as": "ferromagnetic fcc Co (space group Fm-3m, lower in r²SCAN than its usual form)", "change_of_net_moment_muB": -1.4}, "ground_state": {"method": "r²SCAN", "program": "dft", "energy_above_hull_meV_per_atom": 43, "magnetic_order": "ferromagnetic"}, "notes_on_the_results": {"notes": ["Of the sites that DFT relaxed, the cheapest is Co2.", "Relaxing moves the nearest atoms: 2 Fe by 0.05 Å inwards; 10 Co by 0.02 Å inwards.", "A learned potential (PET-OMat) gave DFT its first guesses, and found no other low minimum by pushing the atoms around this vacancy. Also relaxed: Co1, 0.18 eV higher (its largest move is Co's 0.02 Å). That comparison is only on the relaxation's coarser k-points.", "The crystal lies above a mixture that has elemental Co, so Co's chemical potential in it may be above the element's, which would raise the energy by as much."]}, "run_times": {"this_property": ["The learned potential PET-OMat, relaxations of a supercell with a vacancy (63 atoms, 2 defect positions): 38 s on 16 vCPUs (AMD EPYC).", "r²SCAN relaxation in a fixed cell, 3 runs (3×3×3 k-mesh, spin-polarised, 4 steps): from 41 s (63 atoms) to 79 s (64 atoms) on 16 vCPUs (AMD EPYC), summing to 3.0 min.", "r²SCAN single point, 4 runs (spin-polarised): from 5 s (8 atoms, 6×6×6 k-mesh) to 2.4 min (63 atoms, 3×3×3 k-mesh) on 4 vCPUs, summing to 4.5 min.", "r²SCAN single point (63 atoms, 6×6×6 k-mesh, spin-polarised): 4.7 min on 16 vCPUs (AMD EPYC).", "Together these used 2.5 vCPU-hours.", "Its runs, timed or not, include those on the perfect crystal, but not any shared ones behind its element's energy."]}}